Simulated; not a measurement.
{"property": "core-level binding energies and their shifts (XPS)", "surface": "bare hexagonal La₂O₃(0001)", "species": "Mo(CO)6 (hexacarbonylmolybdenum), adsorbed whole. 1 of its O is bonded to 3 La of the surface; 1 of its C is bonded to 1 O of the surface; 3 of its O are each bonded to 1 La of the surface; 1 of its C is bonded to 1 La of the surface. Within the slab 2 La–O bonds opened.", "structure_from": "r²SCAN+rVV10 in our DFT code relaxed it, after a search with a learned potential. It's the lowest structure found in which the adsorbate stays whole, and its reactions, which may lead lower, weren't searched for. In that functional it lies at -1.13 eV from the clean slab and the free adsorbate.", "series": ["Core levels after adsorption of compounds of Mo on bare hexagonal La₂O₃(0001), changing the ligands", "Core levels after adsorption of Mo(CO)6 on bare oxides, changing the oxide"], "slab": "The slab was cut from the bulk crystal, with 2 layers of five planes, of which the lowest is held. Its back is bare and relaxed. Here its cell has 60 O, 36 La, Mo and 6 C in all, on 1.20 nm², which makes 0.83 of the added species per nm².", "definition": "A binding energy is the energy that takes one electron out of that atom's core shell, with the other electrons relaxed and the nuclei held, as in the main line of an X-ray photoelectron spectrum (XPS). It counts from the clean face's vacuum level, with the substrate's own lines held where they are on the clean face, as spectra are aligned in practice. A measured spectrum counts from the sample's Fermi level, and so lies several eV lower, so it's the distances between the lines here, the substrate's included, that compare with one. A shift is this line less the other, so that a positive one is a higher binding energy. Its initial-state part is the change in the depth of the shell's Kohn–Sham level without a hole, and its final-state part is the rest, which is negative where the hole is better screened. Satellites, multiplets and vibrations are left out.", "method": "Plane-wave PAW DFT in VASP 6.6.1, in r²SCAN, HSE06 and PBEsol, all on that one structure, with a cutoff of 450 eV, real-space projectors, Gaussian smearing of 0.05 eV, the Γ point, and the Coulomb kernel cut off across the vacuum. The PAW files are O, La, Mo_sv and C. Each energy is the difference of two self-consistent total energies, with and without the hole (ΔSCF). The hole is spherical and has no spin, and the rest of the core is frozen. The runs have no spin. The electron leaves the slab. Our own classical correction turns the thin slab, with a hole in every cell, into a thick solid with one hole. It treats the hole as a charge in a layered dielectric (after Komsa and Pasquarello, Phys. Rev. Lett. 110, 095505, 2013), whose permittivity is the slab's own answer to a field in r²SCAN. With a hole the bands' fillings are held, with few or no empty bands, so VASP's warnings of too few bands and of their order are expected. The energy is minimised until a step gains under 3 meV, or for at most 16 steps (twice, if those still gain over 30), in PBEsol from the ground state's orbitals, and then in each other functional from the last one's. That aims at the state which grows out of the ground state, though where the hole pulls an empty level down, electrons can drift into it. Charges are Bader's, from critic2, and count the hole's own. They're only a rough guide to a shift, since a hole makes its atom's basin swell, and the border between two atoms of one element moves easily. So a species' gain of Bader electrons overstates what the hole draws from the slab, most of all where its atom is bonded to the surface. A bond here is a distance within about 0.4 Å of the sum of two covalent radii.", "scale": "", "known_errors": "Our lab check was on OH, water and small molecules on oxides, half of them on TiO₂. r²SCAN missed 14 measured shifts between two lines of one element in one sample by 0.30 eV on average, or 11% of their mean size (HSE06 by 0.31 eV and PBEsol by 0.29 eV), and by 1.1 at most, and had the right sign in 14 of the 14 of 0.2 eV or more. It missed 4 distances between lines of unlike elements by 0.34 eV on average, or 0.16% (HSE06 by 0.26 eV and PBEsol by 0.53 eV), and by 0.5 at most. That met our own marks. It had no case like this one, with such a species on this sort of substrate, so these values' errors may be larger. A transition metal's own line in a compound is less sure: r²SCAN missed 6 measured shifts of Ti, Cr, Fe and Co between gases by 0.45 eV on average, or 18% (HSE06 by 0.30 eV). The scale of Mo is set in a metallic crystal, and carries over to other materials less well. On such scales r²SCAN's binding energies of gases were off from measurements by -0.1 to +0.1 eV for Sn, -1.2 to -0.3 eV for Ti, -1.1 to -0.3 eV for Cr, +0.3 to +0.4 eV for Fe and +0.2 to +0.9 eV for Co (at most 0.3%), and no other element was tested. A distance between such a line and another element's has that error too, and shifts between like compounds should be surer. On the molecules by which we chose the PAW files, r²SCAN's shifts differed on average from those of all-electron PySCF, whose whole core relaxes, by 0.17 eV for Mo (3%; 4 molecules; 0.04 eV in the final-state part alone), 0.03 eV for O (2%; 8 molecules; 0.05 eV in the final-state part alone) and 0.05 eV for C (1%; 10 molecules; 0.03 eV in the final-state part alone). In tests on a few insulators and semiconductors, a line moved by 0.03 eV on average and 0.16 at most with the holes twice as far apart, at the same coverage (21 holes, in PBEsol); by 0.03 eV on average and 0.10 at most with a thicker slab (9 holes, in PBEsol); by 0.01 eV on average and 0.08 at most with a finer k-mesh (15 holes, in PBEsol); by 0.03 eV on average and 0.13 at most with a cutoff of 600 eV and exact projectors (9 holes, in r²SCAN). Between our thin slabs of one compound, the distance of the substrate's own lines from each other varies by up to about 0.4 eV (0.7 in SrTiO₃). No shift of a surface species from a free molecule was checked against measurements, and such a one also has the error of the face's vacuum level. The lines are for this coverage, and include the field of the species in the other cells. In three PBEsol tests outside metals, a quarter of the coverage moved a line by 0.14 to 0.37 eV, or 14 to 27% of the species' change to the vacuum level. A line also depends on its structure: bonds 0.02 Å shorter moved one molecule's Hf 4f by 0.22 eV.", "not_calculated": "La's line, which charge transfer splits in two.", "substrate": {"about": "Its own lines are of a hole on one atom near the clean slab's middle, which is only 5 Å under its outermost atoms, moved by their initial-state shifts to the mean of that element's atoms there.", "doubt": "The energy of the hole in O was slow to settle, so such a line, and the shifts from it, are less sure.", "binding_energy_eV": {"O 1s": {"r²SCAN": 533.14, "HSE06": 533.09, "PBEsol": 533.43}}, "electronic_permittivity_in_the_slab's_middle_in_r²SCAN": 4.4, "change_of_the_vacuum_level_from_the_clean_face's_in_r²SCAN_eV": 0.96}, "lines": [{"line": "Mo 3d5/2", "atom": "Mo1", "which_is": "Mo in Mo(CO)6, bonded to 6 C", "atoms_like_it_with_itself": 1, "bond_lengths_ang": {"C": [1.98, 2.03, 2.03, 2.03, 2.1, 2.26]}, "height_over_the_clean_face's_outermost_heavy_atom_ang": 3.0, "doubt": "Its energy was slow to settle, as La₂O₃'s is without a hole too, and so is a little less sure.", "binding_energy_eV": {"r²SCAN": 232.66, "HSE06": 232.77, "PBEsol": 232.53}, "shifts": [{"from": "free Mo(CO)6's Mo bonded to 6 C", "eV": {"r²SCAN": -2.19, "HSE06": -2.08, "PBEsol": -2.27}, "initial-state_part_in_r²SCAN_eV": -1.12, "final-state_part_in_r²SCAN_eV": -1.07}], "in_r²SCAN": {"bader_charge_without_and_with_the_hole_e": [1.38, 1.07], "species'_gain_of_bader_electrons_with_the_hole": 0.17, "correction_for_the_hole's_images_already_included_eV": 3.37}}, {"line": "O 1s", "atom": "O2", "which_is": "O in Mo(CO)6, bonded to C, and to 3 La of the surface", "atoms_like_it_with_itself": 1, "bond_lengths_ang": {"C": [1.35], "surface La": [2.53, 2.53, 2.73]}, "height_over_the_clean_face's_outermost_heavy_atom_ang": 0.4, "doubt": "Its energy was slow to settle, as La₂O₃'s is without a hole too, and so is a little less sure.", "binding_energy_eV": {"r²SCAN": 535.61, "HSE06": 535.61, "PBEsol": 535.71}, "shifts": [{"from": "the substrate's own line", "eV": {"r²SCAN": 2.47, "HSE06": 2.52, "PBEsol": 2.29}, "initial-state_part_in_r²SCAN_eV": 1.79, "final-state_part_in_r²SCAN_eV": 0.68}, {"from": "free Mo(CO)6's O bonded to C", "eV": {"r²SCAN": -4.17, "HSE06": -4.18, "PBEsol": -4.08}, "initial-state_part_in_r²SCAN_eV": -2.83, "final-state_part_in_r²SCAN_eV": -1.34}], "in_r²SCAN": {"bader_charge_without_and_with_the_hole_e": [-1.33, -0.8], "species'_gain_of_bader_electrons_with_the_hole": 0.26, "correction_for_the_hole's_images_already_included_eV": 3.13}}, {"line": "C 1s", "atom": "C3", "which_is": "C in Mo(CO)6, bonded to O and Mo, and to O of the surface", "atoms_like_it_with_itself": 1, "bond_lengths_ang": {"O": [1.35], "Mo": [2.26], "surface O": [1.25]}, "height_over_the_clean_face's_outermost_heavy_atom_ang": 1.6, "doubt": "Its energy was slow to settle, as La₂O₃'s is without a hole too, and so is a little less sure.", "binding_energy_eV": {"r²SCAN": 291.28, "HSE06": 291.58, "PBEsol": 291.34}, "shifts": [{"from": "free Mo(CO)6's C bonded to O and Mo", "eV": {"r²SCAN": -2.12, "HSE06": -2.19, "PBEsol": -2.07}, "initial-state_part_in_r²SCAN_eV": -0.92, "final-state_part_in_r²SCAN_eV": -1.2}], "in_r²SCAN": {"bader_charge_without_and_with_the_hole_e": [1.2, 0.37], "species'_gain_of_bader_electrons_with_the_hole": 0.83, "correction_for_the_hole's_images_already_included_eV": 3.25}}, {"line": "O 1s", "atom": "O4", "which_is": "O in Mo(CO)6, bonded to C, and to La of the surface", "atoms_like_it_with_itself": 3, "bond_lengths_ang": {"C": [1.15], "surface La": [3.07]}, "height_over_the_clean_face's_outermost_heavy_atom_ang": 2.3, "doubt": "Its energy was slow to settle, as La₂O₃'s is without a hole too, and so is a little less sure.", "binding_energy_eV": {"r²SCAN": 537.6, "HSE06": 537.66, "PBEsol": 537.55}, "shifts": [{"from": "the substrate's own line", "eV": {"r²SCAN": 4.46, "HSE06": 4.57, "PBEsol": 4.13}, "initial-state_part_in_r²SCAN_eV": 3.59, "final-state_part_in_r²SCAN_eV": 0.87}, {"from": "free Mo(CO)6's O bonded to C", "eV": {"r²SCAN": -2.18, "HSE06": -2.14, "PBEsol": -2.24}, "initial-state_part_in_r²SCAN_eV": -1.03, "final-state_part_in_r²SCAN_eV": -1.15}], "in_r²SCAN": {"bader_charge_without_and_with_the_hole_e": [-1.19, -0.73], "species'_gain_of_bader_electrons_with_the_hole": 0.14, "range_of_the_like_atoms'_initial-state_shifts_from_this_one_eV": [-0.2, 0.09], "correction_for_the_hole's_images_already_included_eV": 3.34}}, {"line": "C 1s", "atom": "C5", "which_is": "C in Mo(CO)6, bonded to O and Mo, and to La of the surface", "atoms_like_it_with_itself": 1, "bond_lengths_ang": {"O": [1.17], "Mo": [1.98], "surface La": [3.06]}, "height_over_the_clean_face's_outermost_heavy_atom_ang": 2.1, "doubt": "Its energy was slow to settle, as La₂O₃'s is without a hole too, and so is a little less sure.", "binding_energy_eV": {"r²SCAN": 290.93, "HSE06": 291.31, "PBEsol": 290.93}, "shifts": [{"from": "free Mo(CO)6's C bonded to O and Mo", "eV": {"r²SCAN": -2.46, "HSE06": -2.45, "PBEsol": -2.47}, "initial-state_part_in_r²SCAN_eV": -1.02, "final-state_part_in_r²SCAN_eV": -1.44}], "in_r²SCAN": {"bader_charge_without_and_with_the_hole_e": [0.72, 0.14], "species'_gain_of_bader_electrons_with_the_hole": 0.17, "correction_for_the_hole's_images_already_included_eV": 3.35}}, {"line": "O 1s", "atom": "O6", "which_is": "O in Mo(CO)6, bonded to C", "atoms_like_it_with_itself": 1, "bond_lengths_ang": {"C": [1.15]}, "height_over_the_clean_face's_outermost_heavy_atom_ang": 5.6, "doubt": "Its energy was slow to settle, as La₂O₃'s is without a hole too, and so is a little less sure.", "binding_energy_eV": {"r²SCAN": 537.37, "HSE06": 537.43, "PBEsol": 537.34}, "shifts": [{"from": "the substrate's own line", "eV": {"r²SCAN": 4.23, "HSE06": 4.34, "PBEsol": 3.91}, "initial-state_part_in_r²SCAN_eV": 3.25, "final-state_part_in_r²SCAN_eV": 0.98}, {"from": "free Mo(CO)6's O bonded to C", "eV": {"r²SCAN": -2.42, "HSE06": -2.36, "PBEsol": -2.46}, "initial-state_part_in_r²SCAN_eV": -1.37, "final-state_part_in_r²SCAN_eV": -1.05}], "in_r²SCAN": {"bader_charge_without_and_with_the_hole_e": [-1.15, -0.69], "species'_gain_of_bader_electrons_with_the_hole": 0.17, "correction_for_the_hole's_images_already_included_eV": 3.48}}, {"line": "O 1s", "atom": "O7", "which_is": "O in Mo(CO)6, bonded to C", "atoms_like_it_with_itself": 1, "bond_lengths_ang": {"C": [1.14]}, "height_over_the_clean_face's_outermost_heavy_atom_ang": 5.2, "doubt": "Its energy was slow to settle, as La₂O₃'s is without a hole too, and so is a little less sure.", "binding_energy_eV": {"r²SCAN": 538.08, "HSE06": 538.2, "PBEsol": 538.0}, "shifts": [{"from": "the substrate's own line", "eV": {"r²SCAN": 4.94, "HSE06": 5.11, "PBEsol": 4.57}, "initial-state_part_in_r²SCAN_eV": 3.84, "final-state_part_in_r²SCAN_eV": 1.1}, {"from": "free Mo(CO)6's O bonded to C", "eV": {"r²SCAN": -1.71, "HSE06": -1.6, "PBEsol": -1.8}, "initial-state_part_in_r²SCAN_eV": -0.78, "final-state_part_in_r²SCAN_eV": -0.93}], "in_r²SCAN": {"bader_charge_without_and_with_the_hole_e": [-1.13, -0.68], "species'_gain_of_bader_electrons_with_the_hole": 0.15, "correction_for_the_hole's_images_already_included_eV": 3.46}}, {"line": "C 1s", "atom": "C8", "which_is": "C in Mo(CO)6, bonded to O and Mo", "atoms_like_it_with_itself": 4, "bond_lengths_ang": {"O": [1.15], "Mo": [2.03]}, "height_over_the_clean_face's_outermost_heavy_atom_ang": 2.7, "doubt": "Its energy was slow to settle, as La₂O₃'s is without a hole too, and so is a little less sure.", "binding_energy_eV": {"r²SCAN": 291.11, "HSE06": 291.54, "PBEsol": 291.06}, "shifts": [{"from": "free Mo(CO)6's C bonded to O and Mo", "eV": {"r²SCAN": -2.29, "HSE06": -2.22, "PBEsol": -2.34}, "initial-state_part_in_r²SCAN_eV": -0.99, "final-state_part_in_r²SCAN_eV": -1.3}], "in_r²SCAN": {"bader_charge_without_and_with_the_hole_e": [0.84, 0.27], "species'_gain_of_bader_electrons_with_the_hole": 0.16, "range_of_the_like_atoms'_initial-state_shifts_from_this_one_eV": [-0.26, 0.1], "correction_for_the_hole's_images_already_included_eV": 3.35}}, {"line": "O 1s", "atom": "O9", "which_is": "surface O bonded to La, and to C of the species", "atoms_like_it_with_itself": 1, "bond_lengths_ang": {"La": [2.53], "species C": [1.25]}, "height_over_the_clean_face's_outermost_heavy_atom_ang": 1.8, "doubt": "Its energy was slow to settle, as La₂O₃'s is without a hole too, and so is a little less sure.", "binding_energy_eV": {"r²SCAN": 535.35, "HSE06": 535.35, "PBEsol": 535.44}, "shifts": [{"from": "the substrate's own line", "eV": {"r²SCAN": 2.21, "HSE06": 2.26, "PBEsol": 2.01}, "initial-state_part_in_r²SCAN_eV": 1.25, "final-state_part_in_r²SCAN_eV": 0.96}], "in_r²SCAN": {"bader_charge_without_and_with_the_hole_e": [-1.25, -0.75], "correction_for_the_hole's_images_already_included_eV": 3.21}}], "agreement_of_the_functionals": {"shifts_whose_sign_they_agree_on": 13, "shifts_whose_sign_they_disagree_on": 0, "their_mean_span": "0.22 eV, or 8% of the shifts' mean size"}, "clean_face's_top_atoms'_binding_energies_in_r²SCAN_eV": ["O bonded to 3 La, 0.0 Å deep: 533.11", "O bonded to 6 La, 2.1 Å deep: 532.89"], "structure": {"about": "In Å, with z along the outward normal. The atoms with lines are numbered, and the rest of the species and the slab's nearest atoms follow.", "cell_ang": [[11.786, 0.0, 0.0], [-5.893, 10.207, 0.0], [0.0, 0.0, 26.0]], "atoms": ["Mo1 0.00 0.00 0.00", "O2 1.35 1.20 -2.65", "C3 1.60 0.60 -1.48", "O4 -1.44 2.73 -0.74", "C5 -1.54 -0.80 -0.94", "O6 -1.68 -0.73 2.59", "O7 2.16 1.13 2.13", "C8 -0.89 1.78 -0.37", "O9 2.81 0.35 -1.26", "O -2.50 -1.31 -1.37", "C 1.42 0.74 1.35", "C -1.09 -0.46 1.65", "C 0.89 -1.80 -0.33", "O 1.34 -2.78 -0.73", "La 3.58 -0.03 -3.64", "La 1.54 3.51 -3.69", "La -0.54 -0.06 -3.74", "O -4.44 -2.33 -3.23", "La 1.56 -3.46 -3.59", "O -0.43 -2.33 -3.32", "La -2.40 3.42 -3.56", "O -2.43 1.14 -3.23", "La -2.44 -3.43 -3.63", "O -0.31 2.24 -5.12", "O -0.42 4.56 -3.09", "La -4.37 -0.04 -3.65", "O 1.57 -0.93 -5.10", "O 3.51 -2.30 -3.16", "O 3.37 2.24 -5.06", "O -6.27 1.14 -3.12"]}, "run_times": ["the ground state of a slab in VASP, in PBEsol and then r²SCAN and then HSE06, with its answer to a field (103 atoms): 5,045 s on 16 vCPUs (Intel Xeon).", "a core hole of a slab in VASP, in PBEsol and then r²SCAN and then HSE06, 9 runs (103 atoms): 1,776 to 2,699 s each on 16 vCPUs (AMD EPYC, Intel Xeon)."]}